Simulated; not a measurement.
{"formula": "CaSc2O4", "space_group": "Fd-3m", "property": "effective masses", "method": {"name": "r²SCAN without spin–orbit coupling or phonons, as the bare bands' conductivity masses, averaged over each edge's carriers at 300 K", "program": "The DFT code and BoltzTraP2 26.3.1", "known_error": "In our tests against HSE06 with spin–orbit coupling, r²SCAN's mean masses were 8% off for the electrons of 12 semiconductors and 13% off for the holes of nine, which were mostly too light."}, "notes": ["The distance to the next band is the least at one k-point, among the states within 0.1 eV of the edge.", "The remaining notes are on the crystal's structure and ground state.", "The gap in r²SCAN is typically 20 to 30% too narrow, by our tests."], "structure": {"origin_choice": 2, "cell": {"a": 9.068}, "sites": [["Ca", "8a", 0.125, 0.125, 0.125], ["Sc", "16d", 0.5, 0.5, 0.5], ["O", "32e", 0.2662, 0.2662, 0.2662]], "relaxed_in": "r²SCAN", "starting_structure": "a calculated one from the Open Quantum Materials Database"}, "values": {"electron_mass_mₑ": 0.93, "electron_density_of_states_mass_mₑ": 1.5, "effective_density_of_conduction_states_at_300_K_per_cm3": 4.5e+19, "conduction_bottom_at": "Γ", "distance_to_the_next_conduction_band_eV": 0.0, "hole_mass_mₑ": 1.9, "hole_density_of_states_mass_mₑ": 7.6, "effective_density_of_valence_states_at_300_K_per_cm3": 5.3e+20, "valence_top_at": "X", "distance_to_the_next_valence_band_eV": 0.0}, "ground_state": {"method": "r²SCAN", "program": "dft", "energy_above_hull_meV_per_atom": 25, "magnetic_order": "none"}, "notes_on_the_results": {"notes": ["Two bands meet at the conduction bottom.", "Two bands meet at the valence top.", "The remaining notes are on the crystal's structure and ground state.", "The crystal lies 25 meV per atom above another structure of this formula, a measured one (COD 1528585) in space group Pnma."]}, "run_times": {"this_property": ["r²SCAN single point with band energies, 3 runs (14 atoms, 4×4×4 k-mesh): from 5 s (bands at 1 k-point) to 9 s (bands at 20 k-points) on 4 vCPUs (AMD EPYC), summing to 21 s.", "r²SCAN single point with band energies, 4 runs (14 atoms, 4×4×4 k-mesh): from 9 s (bands at 121 k-points) to 14 s (bands at 320 k-points) on 16 vCPUs (AMD EPYC), summing to 44 s.", "BoltzTraP2, band interpolation and Boltzmann transport (14 atoms, 6 bands, 373 irreducible k-points): 12 s on 4 vCPUs (Intel Xeon).", "Together these used 14 vCPU-minutes."]}}